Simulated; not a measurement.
{"formula": "Ti6Rh5Zn", "space_group": "C2/m", "property": "plasma frequency and Fermi velocity", "method": {"name": "r²SCAN", "program": "The DFT code and BoltzTraP2 26.3.1", "known_error": "In our tests on 28 metals, its plasma frequencies missed the measured ones by 13% in the median and were mostly too high, most of all in the magnets Fe and FeSn, at 1.7 and 2.6 times the measured."}, "notes": ["BoltzTraP2 interpolated the bands from 9434 irreducible k-points. The sums over the Fermi surface are at 300 K, without spin–orbit coupling. The plasma frequency is Drude's, unscreened. All electrons are taken to have one mean free path λ, which isn't calculated. Correlations that make electrons heavier are left out.", "These are the figures of the magnetic order that is given, and can change much with that order."], "caution": "The crystal's structure or ground state is in some doubt; see the notes after the results.", "values": {"plasma_frequency_eV": 2.13, "rms_fermi_velocity_1e5_m_per_s": 1.9, "resistivity_times_mean_free_path_1e-16_ohm_m2": 23.0, "lowest_plasma_frequency_eV": 1.8, "highest_plasma_frequency_eV": 2.42, "resistivity_times_mean_free_path_along_best_axis_1e-16_ohm_m2": 19.4, "resistivity_times_mean_free_path_along_worst_axis_1e-16_ohm_m2": 28.5}, "structure": {"cell": {"a": 13.687, "b": 5.938, "c": 4.504, "beta": 102.82}, "sites": [["Ti", "4g", 0, 0.2494, 0], ["Ti", "8j", 0.1756, 0.2482, 0.637], ["Rh", "2c", 0, 0, 0.5], ["Rh", "4i", 0.1569, 0, 0.1141], ["Rh", "4i", 0.3452, 0, 0.8945], ["Zn", "2d", 0, 0.5, 0.5]], "relaxed_in": "r²SCAN", "starting_structure": "a calculated one from the Alexandria database"}, "ground_state": {"method": "r²SCAN", "program": "dft", "energy_above_hull_meV_per_atom": 45, "magnetic_order": "antiferromagnetic"}, "notes_on_the_results": {"notes": ["The plasma frequency is 2.42 eV along b, 2.13 at 17° from c and 1.80 at 17° from the normal to the bc plane, with a root mean square of 2.13. On their own k-mesh, these sums have 0.71 states per eV and atom at the Fermi level.", "The resistivity times λ is 19.4 × 10⁻¹⁶ Ω m² along b, 22.8 at 21° from c and 28.5 at 15° from [101], with a harmonic mean of 23.0.", "The remaining notes are on the crystal's structure and ground state.", "Only some starts reach its moments, and DFT often gives such a metal moments that the real one lacks, so this one's may not be real."]}, "run_times": {"this_property": ["r²SCAN single point with band energies, 63 runs (24 atoms, 288 k-points, spin-polarised): from 68 s (bands at 58 k-points) to 7.6 min (bands at 288 k-points) on 16 vCPUs, summing to 3.3 h.", "BoltzTraP2, band interpolation and Boltzmann transport, 4 runs (24 atoms, 26 bands): from 4 s (432 irreducible k-points) to 13 s (1,214 irreducible k-points) on 4 vCPUs (AMD EPYC), summing to 27 s.", "BoltzTraP2, band interpolation and Boltzmann transport, 2 runs (24 atoms, 26 bands): 98 s (3,455 irreducible k-points) and 6.0 min (9,434 irreducible k-points) on 32 vCPUs (AMD EPYC).", "Together these used 57 vCPU-hours."]}}